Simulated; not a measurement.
{"formula": "NbCo", "space_group": "Cmcm", "property": "magnetic ordering temperature, exchange couplings and magnons", "method": {"name": "r²SCAN linear response, with a classical Monte Carlo", "program": "The DFT code and UppASD 6.0.2"}, "notes": ["The spins are turned slightly, with all the electrons free to relax, and the energy is mapped on E = −Σ J e·e over pairs of unit vectors, so a positive J favours parallel spins.", "The Curie–Weiss temperature is much rougher than an ordering temperature, and can have the wrong sign where couplings compete.", "A coupling's neighbours are the number of such pairs that an atom of its first site has, on average.", "The remaining notes are on the crystal's structure and ground state.", "r²SCAN puts the magnetic metals Cr, Fe and Co too low in energy beside many of their compounds, so one that has been made can seem unstable, most of all where that element is among its competing phases.", "r²SCAN can give a metal moments that are too large, or that the real one lacks, and can choose the wrong order."], "caution": "Some of these results are doubtful; see the notes after them.", "structure": {"cell": {"a": 2.975, "b": 9.523, "c": 4.054}, "sites": [["Nb", "4c", 0, 0.1424, 0.25], ["Co", "4c", 0, 0.4124, 0.25]], "relaxed_in": "r²SCAN", "starting_structure": "a calculated one from the Alexandria database"}, "values": {"neel_temperature_K": 302, "mean_field_temperature_K": 377, "curie_weiss_temperature_K": -318, "model_keeps_the_order": true, "magnon_bandwidth_meV": 381, "fastest_magnon_speed_km_per_s": 130, "slowest_magnon_speed_km_per_s": 67, "mean_spins_with_what_they_induce_μB": {"Co": 0.63}, "chief_couplings": [{"pair": "Co–Co", "distance_Å": 2.63, "neighbours": 2, "spins": "opposed", "J_meV": -17.4}, {"pair": "Co–Co", "distance_Å": 2.98, "neighbours": 2, "spins": "parallel", "J_meV": 9.3}, {"pair": "Co–Co", "distance_Å": 3.97, "neighbours": 4, "spins": "opposed", "J_meV": -1.7}, {"pair": "Co–Co", "distance_Å": 3.99, "neighbours": 4, "spins": "opposed", "J_meV": -7.9}, {"pair": "Co–Co", "distance_Å": 4.05, "neighbours": 2, "spins": "parallel", "J_meV": -0.1}, {"pair": "Co–Co", "distance_Å": 4.99, "neighbours": 4, "spins": "parallel", "J_meV": -2.9}, {"pair": "Co–Co", "distance_Å": 5.95, "neighbours": 2, "spins": "parallel", "J_meV": 5.8}, {"pair": "Co–Co", "distance_Å": 6.31, "neighbours": 2, "spins": "opposed", "J_meV": -2.3}]}, "ground_state": {"method": "r²SCAN", "program": "dft", "energy_above_hull_meV_per_atom": 69, "magnetic_order": "antiferromagnetic"}, "notes_on_the_results": {"notes": ["The state that began with all its spins parallel has lost its moments, and lies 30 meV per spin above this order in r²SCAN, which is far less than parallel spins do in the model. So its spins don't follow the model, and none of these values can be relied on.", "In this calculation it is a metal.", "All of one atom's couplings add up to: Co +97.4 meV. In such a sum each counts as positive where it favours this order. The model fades them out between 12 and 24 Å, and each sum is of the faded ones, though the chief couplings are given whole. In the model, parallel spins lie 90 meV per spin above this order, with the structure held.", "In the model this order is stable against every small turn, so no spiral, canting or other order lies lower.", "Moments this small change their size as they turn, which the model leaves out, so the temperatures may be wrong by a factor of two or more.", "The magnons are from linear spin-wave theory without anisotropy. The higher magnons would be broadened by the electrons' spin flips. The model holds these small moments at a fixed size, so its magnons may be far off.", "The response is on a k-mesh of 1,944 points, with a smearing of 0.1 eV.", "A metal's distant couplings converge slowly. In our test on 142 metals of up to 16 atoms, by the force theorem, a k-mesh 1.5 times as fine, with the couplings faded out by 36 Å, changed the mean-field temperature by a median 1%. It changed those stiffnesses and magnon speeds that we would give as values by a median 3%, and one in ten by over 14%, and it reversed the order's stability against small turns in 9 of the metals.", "The remaining notes are on the crystal's structure and ground state.", "The crystal lies 69 meV per atom above another structure of this formula, one built by analogy with a form of NbRh, in space group Pm-3m."]}, "run_times": {"this_property": ["r²SCAN single point (4 atoms, 240 k-points, spin-polarised, light settings): 4 s on 4 vCPUs (AMD EPYC).", "r²SCAN single point with exchange couplings (4 atoms, 1,944 k-points, spin-polarised): 12 min on 8 vCPUs (Intel Xeon).", "UppASD, classical Heisenberg Monte Carlo temperature scan with the model's ground state and spin waves (2 spins and 2,014 couplings per cell, supercells of some thousands of spins): 6.1 min on 4 vCPUs (AMD EPYC).", "Together these used 2.1 vCPU-hours."]}}